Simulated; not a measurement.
{"series": "on bare monoclinic HfO₂(-111): MCl₄ dissociates at its bond to Cl", "what_changes": "the central atom M", "about": "These values are gathered from the members' own records, and the series may have further members that aren't given here. A pair of members is compared in the methods that have both. The methods disagree on it if two put it in opposite orders, each by more than any stated margin, and it's otherwise too close to tell if one is within that margin. Signs are counted likewise. A percentage is null where the mean size is within the margin. Agreement between methods doesn't show that they're right.", "quantities": [{"quantity": "the adsorption energy, in eV", "methods_and_checks": ["Plane-wave PAW DFT on slabs in the DFT code, with no zero-point terms. A learned potential proposed the structures, r²SCAN+rVV10 converged them, and any other method is a single point on those. This sort of step missed our check against measurements. Against 2 measured activation energies of water's and methanol's sticking on Si(001), with zero-point terms added, r²SCAN+rVV10 was off by 0.45 eV on average (123% of their mean size), and too low in each. On the same structures the error was 0.27 eV (74%) in HSE06-D3(BJ), 0.33 eV (92%) in rev-vdW-DF2, 0.15 eV (40%) in RPBE. An apparent activation energy of sticking is only a rough measure of the saddle's energy from the gas. No precursor was checked. RPBE has no dispersion term, so can put a state that dispersion binds, as it does a large adsorbed molecule, far too high. The methods' agreement is therefore also counted without it."], "members": [{"member": "Hf", "note": "Its own record lists a doubt.", "r²SCAN+rVV10": -3.48, "HSE06-D3(BJ)": -3.72, "rev-vdW-DF2": -2.89, "RPBE": -1.02, "ωB97M-V": -3.75}, {"member": "Si", "note": "Its own record lists a doubt.", "r²SCAN+rVV10": -1.8, "HSE06-D3(BJ)": -2.06, "rev-vdW-DF2": -1.46, "RPBE": -0.02, "ωB97M-V": -1.92}, {"member": "Zr", "r²SCAN+rVV10": -3.48, "HSE06-D3(BJ)": -3.76, "rev-vdW-DF2": -2.89, "RPBE": -1.05, "ωB97M-V": -3.68}], "agreement": {"margin": 0.03, "all methods but RPBE": {"on_each_member's_sign": {"agree": 3, "disagree": 0}, "on_each_pair's_order": {"agree": 2, "disagree": 1}}, "all methods": {"on_each_member's_sign": {"agree": 2, "disagree": 0, "too_close_to_tell": 1}, "on_each_pair's_order": {"agree": 2, "disagree": 1}}, "HSE06-D3(BJ) against r²SCAN+rVV10": {"on_each_member's_sign": {"agree": 3, "disagree": 0}, "on_each_pair's_order": {"agree": 2, "disagree": 0, "too_close_to_tell": 1}, "mean_difference": -0.26, "mean_absolute_difference_as_percent_of_the_mean_size": 8.9, "mean_absolute_difference_in_changes_between_members_as_percent_of_their_mean_size": 2.4}, "rev-vdW-DF2 against r²SCAN+rVV10": {"on_each_member's_sign": {"agree": 3, "disagree": 0}, "on_each_pair's_order": {"agree": 2, "disagree": 0, "too_close_to_tell": 1}, "mean_difference": 0.507, "mean_absolute_difference_as_percent_of_the_mean_size": 17.4, "mean_absolute_difference_in_changes_between_members_as_percent_of_their_mean_size": 14.9}, "ωB97M-V against r²SCAN+rVV10": {"on_each_member's_sign": {"agree": 3, "disagree": 0}, "on_each_pair's_order": {"agree": 2, "disagree": 0, "too_close_to_tell": 1}, "mean_difference": -0.197, "mean_absolute_difference_as_percent_of_the_mean_size": 6.7, "mean_absolute_difference_in_changes_between_members_as_percent_of_their_mean_size": 8.9}, "RPBE against r²SCAN+rVV10": {"on_each_member's_sign": {"agree": 2, "disagree": 0, "too_close_to_tell": 1}, "on_each_pair's_order": {"agree": 2, "disagree": 0, "too_close_to_tell": 1}, "mean_difference": 2.22, "mean_absolute_difference_as_percent_of_the_mean_size": 76.1, "mean_absolute_difference_in_changes_between_members_as_percent_of_their_mean_size": 40.5}}}, {"quantity": "the reaction energy, in eV", "methods_and_checks": ["Plane-wave PAW DFT on slabs in the DFT code, with no zero-point terms. A learned potential proposed the structures, r²SCAN+rVV10 converged them, and any other method is a single point on those. This sort of step missed our check against measurements. Against 2 measured activation energies of water's and methanol's sticking on Si(001), with zero-point terms added, r²SCAN+rVV10 was off by 0.45 eV on average (123% of their mean size), and too low in each. On the same structures the error was 0.27 eV (74%) in HSE06-D3(BJ), 0.33 eV (92%) in rev-vdW-DF2, 0.15 eV (40%) in RPBE. An apparent activation energy of sticking is only a rough measure of the saddle's energy from the gas. No precursor was checked. RPBE has no dispersion term, so can put a state that dispersion binds, as it does a large adsorbed molecule, far too high. The methods' agreement is therefore also counted without it."], "members": [{"member": "Hf", "note": "Its value was withheld."}, {"member": "Si", "note": "Its own record lists a doubt.", "r²SCAN+rVV10": -2.86, "HSE06-D3(BJ)": -3.06, "rev-vdW-DF2": -2.43, "RPBE": -0.97, "ωB97M-V": -3.05}, {"member": "Zr", "r²SCAN+rVV10": -3.19, "HSE06-D3(BJ)": -3.46, "rev-vdW-DF2": -2.61, "RPBE": -0.74, "ωB97M-V": -3.41}], "agreement": {"margin": 0.03, "all methods but RPBE": {"on_each_member's_sign": {"agree": 2, "disagree": 0}, "on_each_pair's_order": {"agree": 1, "disagree": 0}}, "all methods": {"on_each_member's_sign": {"agree": 2, "disagree": 0}, "on_each_pair's_order": {"agree": 0, "disagree": 1}}, "HSE06-D3(BJ) against r²SCAN+rVV10": {"on_each_member's_sign": {"agree": 2, "disagree": 0}, "on_each_pair's_order": {"agree": 1, "disagree": 0}, "mean_difference": -0.235, "mean_absolute_difference_as_percent_of_the_mean_size": 7.8, "mean_absolute_difference_in_changes_between_members_as_percent_of_their_mean_size": 21.2}, "rev-vdW-DF2 against r²SCAN+rVV10": {"on_each_member's_sign": {"agree": 2, "disagree": 0}, "on_each_pair's_order": {"agree": 1, "disagree": 0}, "mean_difference": 0.505, "mean_absolute_difference_as_percent_of_the_mean_size": 16.7, "mean_absolute_difference_in_changes_between_members_as_percent_of_their_mean_size": 45.5}, "ωB97M-V against r²SCAN+rVV10": {"on_each_member's_sign": {"agree": 2, "disagree": 0}, "on_each_pair's_order": {"agree": 1, "disagree": 0}, "mean_difference": -0.205, "mean_absolute_difference_as_percent_of_the_mean_size": 6.8, "mean_absolute_difference_in_changes_between_members_as_percent_of_their_mean_size": 9.1}, "RPBE against r²SCAN+rVV10": {"on_each_member's_sign": {"agree": 2, "disagree": 0}, "on_each_pair's_order": {"agree": 0, "disagree": 1}, "mean_difference": 2.17, "mean_absolute_difference_as_percent_of_the_mean_size": 71.7, "mean_absolute_difference_in_changes_between_members_as_percent_of_their_mean_size": 169.7}}}]}